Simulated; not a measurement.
{"formula": "SrGa2Ge2O8", "space_group": "P2_1/c", "property": "point defect", "of": {"defect": "Ga on Sr's site"}, "method": {"name": "HSE06 supercell at one k-point, with the atoms held where r²SCAN left them after a search in PBEsol, and corrected for its size", "program": "VASP 6.6.1, with our DFT code for the band gap and the permittivities, and pydefect 0.10.1 for the correction", "known_error": "This sort of defect wasn't checked systematically, but donors' levels deeper than 0.1 eV were 0.3 eV from measured ones on average, and anion vacancies' 0.5 eV."}, "notes": ["Charges from +1 to −1 were calculated, in a supercell of 104 atoms whose images lie 12.5 Å apart. There, at one mean-value k-point, away from Γ, VASP relaxed twelve defect structures with PBEsol, and then, with r²SCAN, the best at each charge that the defect held. A relaxation stops, often at its first step in the second functional, once it is predicted to gain under 4 meV more in the first or 8 meV in the second, and that gain is counted. One that runs out of steps may have up to 50 meV left. The size correction (after Kumagai and Oba) uses a static permittivity of 7.0 to 7.6 by axis.", "Only the nearest neighbours are listed, so longer bonds may be left out.", "The remaining notes are on the crystal's structure and ground state.", "The gap in r²SCAN is typically 20 to 30% too narrow, by our tests."], "caution": "Some of these results are doubtful; see the notes after them.", "values": {"host_band_gap_eV": 5.15, "stable_charges": [1, 0, -1], "transition_levels": [{"charges": "+1/0", "above_valence_band_eV": 2.97, "below_conduction_band_eV": 2.18}, {"charges": "0/-1", "above_valence_band_eV": 3.3, "below_conduction_band_eV": 1.84}]}, "structure": {"cell": {"a": 8.592, "b": 9.694, "c": 9.214, "beta": 90.51}, "sites": [["Sr", "4e", 0.2499, 0.0869, 0.1152], ["Ga", "4e", 0.069, 0.6934, 0.0532], ["Ga", "4e", 0.4329, 0.0762, 0.7348], ["Ge", "4e", 0.0618, 0.0799, 0.7428], ["Ge", "4e", 0.4411, 0.6986, 0.0575], ["O", "4e", 0.0166, 0.0789, 0.3089], ["O", "4e", 0.0666, 0.6271, 0.6183], ["O", "4e", 0.0697, 0.1976, 0.6001], ["O", "4e", 0.2448, 0.075, 0.8292], ["O", "4e", 0.2614, 0.6348, 0.0022], ["O", "4e", 0.4243, 0.1981, 0.5843], ["O", "4e", 0.433, 0.6296, 0.6174], ["O", "4e", 0.4809, 0.0917, 0.3055]], "relaxed_in": "r²SCAN", "starting_structure": "a measured one from the Crystallography Open Database"}, "ground_state": {"method": "r²SCAN", "program": "our DFT code", "energy_above_hull_meV_per_atom": 0, "magnetic_order": "none"}, "notes_on_the_results": {"notes": ["VASP then ran HSE06 on three of the defect's structures and on the perfect cell, with the atoms held. Those are the states that were stable in r²SCAN or might become so, and the hybrid hasn't tested any other charge. The valence-band top is the perfect cell's highest level, moved by r²SCAN's step from its k-point to the true top, and the gap of 5.1 eV is HSE06's by our DFT code.", "As the Fermi level rises through the gap, the defect's charge goes from +1 to 0, then −1. (+1/0) lies 2.97 eV above the valence-band top and 2.18 eV below the conduction-band bottom. (0/−1) lies 3.30 eV above the valence-band top and 1.84 eV below the conduction-band bottom.", "Counting from the valence-band top, the study from r²SCAN's energies, in the same gap, has (+1/0) at 2.90 eV; (0/−1) at 3.42 eV.", "At a charge of +1, it has 5 O at 1.98 to 2.04 Å, where Sr had 7 O at 2.58 to 2.70 Å (of which 3 O are now 3.45 to 3.74 Å away), and lies 1.3 Å off the site. At a charge of 0, with one unpaired electron and 61% of the atoms' spin on one Ga, it has 3 O at 2.03 to 2.12 Å, where Sr had 7 O at 2.58 to 2.70 Å (of which 4 O are now 2.98 to 3.15 Å away), and lies 0.7 Å off the site. At a charge of −1, it has 7 O at 2.46 to 2.84 Å, where Sr had 7 O at 2.58 to 2.70 Å.", "HSE06 often makes so wide a gap too narrow, by a few tenths of an eV or, in the widest, by over 2 eV, so levels may lie further from one edge or both than is given, and one just inside the true gap may be missed."]}, "run_times": {"this_property": ["Our DFT code, r²SCAN single point (52 atoms, 16 k-points): 18 s on 16 vCPUs (AMD EPYC).", "Our DFT code, HSE06 single point (52 atoms, 8 k-points): 2.4 min on 32 vCPUs (AMD EPYC).", "Our DFT code, r²SCAN single point with band energies (52 atoms, 36 k-points, bands at 4 k-points): 25 s on 16 vCPUs (AMD EPYC).", "Our DFT code, r²SCAN DFPT Γ-point phonons, permittivity and Born charges with their ground state (52 atoms, 16 k-points, further k-points of its own for the field's response): 5.2 min on 16 vCPUs (AMD EPYC).", "pydefect, finite-size charge corrections, 13 runs: 2 to 3 s each on 4 vCPUs (AMD EPYC), summing to 29 s.", "Its runs, timed or not, include those on the perfect crystal, and the semilocal search for the defect's structures."]}}